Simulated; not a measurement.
{"formula": "NH4NiPO4·H2O", "space_group": "Pmn2_1", "property": "orbital make-up of the electronic states", "method": {"name": "r²SCAN+U+rVV10 (U = 2.4 eV on Ni), with Löwdin's projections of the states", "program": "our DFT code", "known_error": "In our tests on eleven compounds of Cr to Ni, VASP's U, which acts on other orbitals than our DFT code's, gave the d states 1 to 9 points more of the valence edge, in one made the lowest empty state another band's, and moved the d states' centre up by up to 0.4 eV and the anion's p down by up to 0.6 in the five where those were compared, while another choice of orbitals often changes a share by 10 to 60% of itself."}, "notes": ["Our DFT code projects the states on free atoms' orbitals, made orthogonal by Löwdin's method, and our own script averages over energy, so counts and shares are approximate.", "A shell's centre is the mean energy of the middle 80% of its filled states, over all its element's atoms, and its marks are the means around their 10% and 90% points. Its count includes its share of the bonds, so a formally empty shell has one too.", "What a shell has below the lowest energy that is counted, as in the 2s bands of N, O and F, is left out, so its count can be short.", "Energies are from the valence-band top, and states are counted down to −12 eV. A shell may have gaps between its marks, so its centre is a mean and needn't be a level. Weight in a distant band can pull a mark far out, and the centre too.", "The U lowers the filled states of the shell that it acts on and raises the empty ones, so these figures depend on its size.", "The shares of the highest filled and the lowest empty state are means over any states that are degenerate with them. Those within 0.3 eV can differ, since a flatter band nearby can outweigh that state.", "The rest of the states lies in shells that aren't named, such as most elements' outer s, or in no orbital, as between the atoms. Most metals' empty p shells aren't projected on, so their neighbours' counts and shares take in part of that weight.", "The remaining notes are on the crystal's structure and ground state.", "In our tests on oxides of divalent Mn or Ni, the gap in r²SCAN with a U was mostly too narrow, by up to 1.8 eV.", "r²SCAN+U+rVV10 can choose the wrong magnetic order, or give one to a crystal that really has none."], "structure": {"cell": {"a": 5.536, "b": 8.746, "c": 4.696}, "sites": [["N", "2a", 0, 0.0282, 0], ["H", "2a", 0, 0.9563, 0.1771], ["H", "2a", 0, 0.9626, 0.8138], ["H", "4b", 0.1402, 0.3115, 0.5565], ["H", "4b", 0.1532, 0.0946, 0.0053], ["Ni", "2a", 0, 0.4803, 0.1411], ["P", "2a", 0, 0.6911, 0.5668], ["O", "2a", 0, 0.2971, 0.4328], ["O", "2a", 0, 0.6671, 0.8869], ["O", "2a", 0, 0.8637, 0.5033], ["O", "4b", 0.2218, 0.6139, 0.4192]], "relaxed_in": "r²SCAN+U+rVV10 (U = 2.4 eV on Ni)", "starting_structure": "a calculated one from the Materials Project"}, "values": {"filled_shells": {"N 2p": {"electrons_per_atom": 4.2, "centre_eV": -7.39, "lower_mark_eV": -8.1, "upper_mark_eV": -4.5}, "H 1s": {"electrons_per_atom": 0.4, "centre_eV": -7.62, "lower_mark_eV": -8.3, "upper_mark_eV": -6.0}, "Ni 3d": {"electrons_per_atom": 8.2, "centre_eV": -2.2, "lower_mark_eV": -4.9, "upper_mark_eV": -0.6}, "P 3p": {"electrons_per_atom": 1.1, "centre_eV": -5.13, "lower_mark_eV": -6.7, "upper_mark_eV": -2.5}, "O 2p": {"electrons_per_atom": 5.1, "centre_eV": -3.29, "lower_mark_eV": -7.1, "upper_mark_eV": -0.7}}, "shares_within_0.3_eV_of_the_valence_band_top_percent": {"O 2p": 70, "Ni 3d": 27, "N 2p": 1, "the rest": 2}, "shares_within_0.3_eV_of_the_conduction_band_bottom_percent": {"Ni 3d": 85, "O 2p": 9, "P 3p": 1, "the rest": 4}, "shares_of_the_highest_filled_state_percent": {"O 2p": 69, "Ni 3d": 28, "the rest": 2}, "shares_of_the_lowest_empty_state_percent": {"Ni 3d": 88, "O 2p": 7, "P 3p": 1, "the rest": 4}}, "ground_state": {"method": "r²SCAN+U+rVV10", "program": "our DFT code", "energy_above_hull_meV_per_atom": 0, "magnetic_order": "antiferromagnetic"}, "run_times": {"this_property": ["Our DFT code, r²SCAN+U+rVV10 single point with density of states (56 atoms, 54 k-points, 432-point k-mesh for the density of states, spin-polarised): 7.7 min on 16 vCPUs (AMD EPYC)."]}}